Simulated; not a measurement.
{"formula": "Cu2FeSnS4", "space_group": "I-42m", "property": "quasiparticle band gap", "method": {"name": "G₀W₀ from r²SCAN, without phonons or spin–orbit coupling, but for the values that name the coupling", "program": "VASP 6.6.1", "known_error": "In our tests on 16 magnetic insulators of 3d metals, G₀W₀ from r²SCAN missed the measured gap, mostly an optical one, by 0.35 eV on average and by 1.1 at worst, and was usually too narrow."}, "notes": ["Whether the gap is direct is judged in the zone of the magnetic cell, which is twice as large as the crystal's primitive cell and folds its bands.", "VASP gives the quasiparticle levels, in the ground state's magnetic order, and our own scripts extrapolate them in k-points and basis and interpolate them between k-points.", "The remaining notes are on the crystal's structure and ground state.", "r²SCAN can choose the wrong magnetic order, or give one to a crystal that really has none."], "values": {"band_gap_eV": 0.62, "gap_type": "indirect", "least_direct_gap_eV": 1.01, "numerical_error_eV": 0.18, "band_gap_with_spin_orbit_eV": 0.62, "band_gap_in_r²SCAN_eV": 0.56, "quasiparticle_weight_at_valence_top": 0.61, "quasiparticle_weight_at_conduction_bottom": 0.72}, "measured": ["Measured: band gap 1.52 eV (powder, flower-like particles, microwave synthesis).", "Measured: band gap 1.3 eV."], "structure": {"cell": {"a": 5.448, "c": 10.623}, "sites": [["Cu", "4d", 0, 0.5, 0.25], ["Fe", "2a", 0, 0, 0], ["Sn", "2b", 0, 0, 0.5], ["S", "8i", 0.2391, 0.2391, 0.1321]], "relaxed_in": "r²SCAN", "starting_structure": "a measured one from the Crystallography Open Database"}, "ground_state": {"method": "r²SCAN", "program": "our DFT code", "energy_above_hull_meV_per_atom": 21, "band_gap_eV": 0.54, "band_gap_with_spin_orbit_eV": 0.53, "magnetic_order": "antiferromagnetic"}, "notes_on_the_results": {"notes": ["By their charge within the atoms' spheres, at the nearest k-points that were calculated, the states at the top are 70% Fe d, and those at the bottom 26% S p, 14% Sn s and 10% Cu d. At the k-points that were calculated, the lowest empty level with 35% or more of its charge in d orbitals lies 0.44 eV above the bottom. It has 77% in them, with most on Fe. In r²SCAN that margin is 0.17 eV. In these runs r²SCAN's own gap is 0.56 eV, and these two states lie 0.62 eV apart in it. The electrons' permittivity ε∞, in the RPA on r²SCAN's orbitals, is 12.8 on the finest mesh, and 14.5 on the one before. The quasiparticles' weights Z are 0.61 at the top and 0.72 at the bottom.", "Convergence: meshes of 4 and 8 k-points, with the screening and the empty bands cut off at 100 eV, put the two edge states 0.44 eV apart. Extrapolating the mesh changes that by +0.02 eV, and extrapolating the basis by +0.16 eV. These steps are numerical, and only their sum is G₀W₀'s gap. The basis's effect was found on a coarse mesh, in the chemical cell with parallel spins, with cutoffs of up to 360 eV, and carried to these states by a fit on their orbitals. The gap's numerical error is about ±0.18 eV, mostly from the basis.", "With spin–orbit coupling and the spins along c, the gap is 0.62 eV and the lowest empty d level lies 0.43 eV above the bottom. The shifts are those of like states in self-consistent r²SCAN+U, at the edges' k-points and others near them in energy. That run has a U of 4 eV, starts from the collinear filling of the d orbitals, and tries no other."]}, "run_times": {"this_property": ["VASP, G₀W₀@r²SCAN quasiparticle energies with their ground state, 2 runs (4 k-points, 100 eV screening cutoff, spin-polarised): 2.6 min (8 atoms, 416 bands) and 22 min (16 atoms, 816 bands) on 16 vCPUs.", "VASP, G₀W₀@r²SCAN quasiparticle energies with their ground state, 3 runs (spin-polarised): from 22 min (16 atoms, 2×2×2 k-mesh, 832 bands, 100 eV screening cutoff) to 79 min (8 atoms, 4 k-points, 2,496 bands, 360 eV screening cutoff) on 32 vCPUs (AMD EPYC), summing to 2.2 h.", "VASP, r²SCAN+U band energies with and without spin–orbit coupling, including ground states in r²SCAN and r²SCAN+U (16 atoms, 1 k-point, spin-polarised): 18 min on 16 vCPUs (AMD EPYC).", "Together these used 80 vCPU-hours."]}}